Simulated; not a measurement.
{"material": "amorphous Si₅₅Ca₃₇Ti₈ oxide", "nominal_atomic_percent": {"Ca": 14.07, "O": 61.98, "Si": 20.91, "Ti": 3.04}, "how_its_cells_were_made": "The learned potential PET-MAD-S 1.6 cooled 6 melts of about 100 atoms (starting temperature 3700 to 4000 K) at 82 to 89 K/ps, with its pressure corrected to DFT's, to 45% of their starting temperature, and then to 300 K in a few ps. VASP, in r²SCAN+rVV10 without spin, then relaxed each glass's atoms and volume at 0 K. Springs kept the hot anions from pairing. So fast a quench leaves more disorder than a real glass has, and the composition may really crystallise or unmix.", "cell": "Number 4 of 6. One cell's values scatter about the glass's.", "atoms_in_the_cell": {"Ca": 14, "O": 62, "Si": 21, "Ti": 3}, "structure": {"method": "A learned potential's quench, last relaxed in r²SCAN+rVV10 by our DFT code.", "cubic_cell_side_angstrom": 10.929, "positions_angstrom": {"Ca": [[4.2, 8.55, 0.15], [5.8, 9.29, 6.51], [7.73, 4.94, 1.96], [2.54, 8.2, 8.02], [0.19, 0.08, 5.97], [10.45, 5.8, 10.12], [0.13, 5.8, 6.93], [5.12, 10.26, 3.04], [2.11, 1.51, 1.05], [8.3, 10.27, 3.86], [8.52, 3.47, 5.45], [2.19, 8.08, 4.42], [4.94, 3.18, 7.8], [6.62, 0.15, 10.08]], "O": [[3.71, 3.49, 1.4], [9.39, 10.19, 7.9], [8.61, 2.7, 2.91], [6.55, 6.77, 5.49], [0.76, 9.72, 4.24], [2.14, 8.68, 10.36], [10.79, 2.57, 1.24], [2.23, 4.59, 10.56], [0.09, 2.24, 5.06], [6.97, 0.55, 2.68], [4.19, 1.06, 1.91], [3.8, 8.33, 2.63], [8.01, 8.88, 9.68], [1.59, 2.23, 3.13], [4.72, 2.95, 3.79], [8.82, 5.6, 6.34], [10.07, 5.58, 1.61], [0.38, 1.58, 7.67], [4.99, 1.78, 9.58], [4.93, 0.1, 5.14], [8.35, 6.97, 3.4], [1.65, 4.95, 2.12], [8.31, 1.52, 0.6], [6.27, 2.86, 1.66], [2.29, 6.38, 6.03], [0.31, 6.92, 3.36], [9.76, 9.18, 2.52], [3.47, 6.01, 3.84], [3.84, 6.12, 1.23], [6.9, 0.01, 7.77], [5.86, 6.65, 2.84], [2.2, 3.92, 5.09], [6.03, 7.12, 10.19], [6.65, 5.84, 7.95], [10.86, 7.81, 0.57], [4.79, 7.78, 7.94], [4.6, 4.69, 5.74], [10.25, 1.94, 9.81], [10.08, 7.52, 8.49], [6.38, 2.9, 6.04], [6.89, 4.46, 4.06], [7.91, 8.07, 7.18], [10.25, 0.58, 3.04], [8.88, 4.03, 10.89], [1.2, 10.01, 7.81], [1.19, 10.01, 1.6], [6.59, 8.88, 4.16], [10.88, 10.24, 10.34], [2.42, 0.85, 9.78], [10.57, 4.29, 3.76], [6.37, 9.22, 0.74], [8.74, 2.0, 7.69], [4.29, 5.49, 9.16], [10.38, 4.13, 8.23], [2.4, 1.14, 5.41], [4.54, 10.15, 9.59], [3.83, 0.75, 7.49], [2.78, 3.76, 8.0], [3.14, 9.48, 6.05], [8.19, 7.13, 0.75], [8.75, 0.39, 5.69], [1.62, 6.16, 8.69]], "Si": [[3.58, 0.12, 5.99], [7.18, 8.1, 10.87], [5.7, 3.75, 4.86], [3.13, 5.23, 5.28], [2.68, 4.98, 8.99], [2.86, 4.82, 1.09], [0.26, 5.41, 2.79], [8.33, 0.44, 7.24], [3.94, 0.64, 9.13], [7.58, 6.49, 6.74], [8.96, 8.64, 8.35], [4.26, 6.8, 2.67], [0.12, 10.12, 2.85], [5.43, 6.58, 8.75], [4.74, 2.53, 2.23], [10.18, 2.57, 8.29], [0.82, 9.11, 0.19], [7.53, 1.85, 2.02], [1.69, 2.43, 4.74], [6.88, 7.3, 3.98], [9.53, 2.61, 0.19]], "Ti": [[0.8, 0.26, 8.98], [9.64, 7.41, 2.01], [10.55, 2.45, 3.11]]}}, "density": {"method": "The volume that VASP's r²SCAN+rVV10 gave after the learned potential's quench.", "known_error": "It was 4% from the measured density (root mean square) in 45 oxide glasses and dense films.", "g_per_cm3": 2.91}, "thermal_conductivity": {"method": "Calculated by the harmonic theory of Allen and Feldman, in r²SCAN+rVV10 without spin, by our plane-wave PAW DFT code. That relaxed the cell's atoms again at its volume, to 0.003 eV/Å, and found its force constants by perturbation theory, at 500 eV and Γ. They were interpolated to 4×4×4 wavevectors, with the long-ranged forces of the Born charges. A mode's diffusivity sums its couplings to the others by the heat flux, and we gave that sum's delta function a Gaussian's standard deviation of 1.3 meV, which is four spacings of the lower half of the modes. The modes have Bose–Einstein statistics, and the structure is frozen at every temperature. Anharmonicity, the long free paths of sound waves, any electrons' heat and a film's interfaces are left out.", "known_error": "It usually reads low, and it failed its check on films. For about 55 bulk oxide glasses at room temperature, it gave a median 0.8 of the measured value, and 0.65 to 1.1 for eight in ten. About a quarter of those were measured as diffusivities, which we multiplied by our own heat capacities. For 19 oxide and nitride films the median was 0.8 too, but that range was 0.5 to 1.6, and it predicted the changes between one laboratory's films no better than assuming none. In–Zn and In–Ga–Zn oxides read 0.45 to 0.75, and no oxide of Hf or Zr could be checked. Other temperatures are nearly unchecked, and the cold values can be much lower still, as Si₃N₄'s was at 100 K.", "at_300_k_w_per_m_k": 0.868, "along_x_y_and_z_at_300_k_w_per_m_k": [0.904, 0.802, 0.896], "by_temperature_w_per_m_k": {"100 K": 0.462, "150 K": 0.629, "200 K": 0.738, "250 K": 0.813, "300 K": 0.868, "400 K": 0.941, "500 K": 0.986, "600 K": 1.01}}, "dielectric_response": {"method": "Perturbation theory in r²SCAN+rVV10 by our DFT code, on a shifted 2×2×2 mesh, with the ions' part from the harmonic modes at Γ. One soft mode can dominate that part in a cell.", "known_error": "These weren't themselves checked against measurements. In 356 oxide cells both constants were a median 2% above those of a method in VASP, whose static constant erred by about 25% against measured oxides. That one was 1.6 to 1.8 times too high for five of nine films with much La or Zr, and only 0.4 to 0.6 of the four highest measured constants, those of Nb₂O₅, SrTa₂O₆, LaLuO₃ and a bismuth borate.", "electronic_dielectric_constant": 2.84, "static_dielectric_constant": 8.64, "mean_born_charges_e": {"Ca": 2.4, "O": -1.84, "Si": 3.2, "Ti": 4.34}}, "run_times": ["r²SCAN+rVV10 relaxation, perturbation theory with a field and Allen–Feldman sums in our DFT code (100 atoms): 472 s on 16 vCPUs (AMD EPYC)."]}